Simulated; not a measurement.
{"formula": "YAg2ScO4", "space_group": "P-3m1", "property": "electric field gradients and quadrupole couplings", "method": {"name": "r²SCAN", "program": "dft", "known_error": "In our tests on 74 crystals, 83 quadrupole couplings of various elements lay typically 10% from the measured ones, and within 25% four times in five, though small ones can be far off."}, "notes": ["The gradients are for atoms at rest. Vzz is the tensor's principal value of largest size. A coupling is the size of eQVzz/h, for the isotope's tabulated quadrupole moment Q (Stone, IAEA, INDC(NDS)-0833, 2021). A site's number counts its element's sites in the structure's order.", "The remaining notes are on the crystal's structure and ground state.", "r²SCAN puts Cu's and Ag's filled d levels too high, so such a compound's gap is typically 0.8 to 1.5 eV too narrow, and can close."], "values": {"sites": {"Ag": {"Vzz_1e21_V_per_m2": -20.0, "asymmetry": 0.0}, "Y": {"Vzz_1e21_V_per_m2": 7.41, "asymmetry": 0.0}, "Sc": {"Vzz_1e21_V_per_m2": 5.19, "asymmetry": 0.0, "Vzz_axis": "along c", "isotope": "45Sc", "quadrupole_coupling_size_MHz": 27.6, "highest_NQR_line_MHz": 5.91}, "O1": {"Vzz_1e21_V_per_m2": 6.3, "asymmetry": 0.0, "isotope": "17O", "quadrupole_coupling_size_MHz": 3.9, "highest_NQR_line_MHz": 1.17}, "O2": {"Vzz_1e21_V_per_m2": 5.21, "asymmetry": 0.0, "isotope": "17O", "quadrupole_coupling_size_MHz": 3.23, "highest_NQR_line_MHz": 0.968}}}, "structure": {"cell": {"a": 3.357, "c": 12.421}, "sites": [["Ag", "2d", "1/3", "2/3", 0.2561], ["Y", "1a", 0, 0, 0], ["Sc", "1b", 0, 0, 0.5], ["O", "2d", "1/3", "2/3", 0.0898], ["O", "2d", "1/3", "2/3", 0.4225]], "relaxed_in": "r²SCAN", "starting_structure": "a calculated one from the Open Quantum Materials Database"}, "ground_state": {"method": "r²SCAN", "program": "dft", "energy_above_hull_meV_per_atom": 41, "magnetic_order": "none"}, "run_times": {"this_property": ["r²SCAN single point with electric field gradients (8 atoms, 363 k-points): 10 s on 4 vCPUs (AMD EPYC)."]}}